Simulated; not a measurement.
{"formula": "Sr2P7Br", "space_group": "P2_1/m", "property": "spin–orbit splittings at the band edges", "method": {"name": "r²SCAN with spin–orbit coupling", "program": "dft", "known_error": "In our tests on 11 semiconductors with no atom heavier than tellurium, r²SCAN's split-off energies were typically 5% under the measured ones (in Carrier and Wei, arXiv:cond-mat/0403409), while its gaps are usually too narrow, and its spin splittings have had only one test against measurement (Sakano et al., arXiv:1205.3005)."}, "notes": ["The bands, and so the gap, were made self-consistent with spin–orbit coupling, with no atom moved.", "The crystal has an inversion, which with time reversal keeps every level twofold, so no band's spins are split.", "Coordinates of k are in the reciprocal axes of the conventional cell.", "The remaining notes are on the crystal's structure and ground state.", "The gap in r²SCAN is typically 20 to 30% too narrow, by our tests."], "structure": {"cell": {"a": 6.215, "b": 6.776, "c": 11.486, "beta": 95.01}, "sites": [["Sr", "2e", 0.0771, 0.25, 0.3493], ["Sr", "2e", 0.2837, 0.25, 0.9532], ["P", "2e", 0.4828, 0.25, 0.5486], ["P", "2e", 0.8278, 0.25, 0.5879], ["P", "2e", 0.8312, 0.25, 0.7785], ["P", "4f", 0.3477, 0.0763, 0.6898], ["P", "4f", 0.3791, 0.5023, 0.1918], ["Br", "2e", 0.8692, 0.25, 0.0887]], "relaxed_in": "r²SCAN", "starting_structure": "a guess, made by putting other elements into another crystal's structure, and relaxing or resizing it with learned potentials"}, "values": {"r²SCAN_gap_without_the_coupling_eV": 1.73, "r²SCAN_gap_with_the_coupling_eV": 1.72, "valence_top_at": "zone-boundary point k = (0, 0, 0.5)", "conduction_bottom_at": "near k = (0.5, 0.48, 0)", "valence_spin_splitting_meV": 0, "valence_spin_splitting_coefficient_α_eV_Å": 0, "conduction_spin_splitting_meV": 0, "conduction_spin_splitting_coefficient_α_eV_Å": 0}, "ground_state": {"method": "r²SCAN", "program": "dft", "energy_above_hull_meV_per_atom": 7, "magnetic_order": "none"}, "notes_on_the_results": {"notes": ["Without the coupling, neither edge is a threefold level that lies clear of the other bands, so no split-off energy is given.", "The remaining notes are on the crystal's structure and ground state.", "The crystal lies 7 meV per atom above another structure of this formula, one from the Materials Project in space group P2_13."]}, "run_times": {"this_property": ["r²SCAN+SOC single point with band energies (20 atoms, 24 k-points, with a search for the band edges over many further k-points): 30 s on 16 vCPUs (Intel Xeon)."]}}